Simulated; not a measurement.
{"material": "PbHfO₃/SrHf₀.₇₅Sn₀.₂₅O₃ on SrHf₀.₇₅Sn₀.₂₅O₃(001)", "family": "junctions of perovskite oxides", "design": {"substrate": "SrHf0.75Sn0.25O3", "face": "001", "first": "PbHfO3", "second": "SrHf0.75Sn0.25O3"}, "junction": "PbHfO₃/SrHf₀.₇₅Sn₀.₂₅O₃ on SrHf₀.₇₅Sn₀.₂₅O₃(001)", "structure": "perovskite", "substrate": "SrHf₀.₇₅Sn₀.₂₅O₃", "face": "(001)", "method": {"program": "dft", "version": "0.2.0 for most permittivities and relaxations of superlattices", "settings": "PAW at 520 eV. Each layer is relaxed in r²SCAN as a strained bulk crystal. Its band edges are those of a dielectric-dependent hybrid, which is PBE0 with its share of exact exchange set once to the inverse of the layer's electronic permittivity in r²SCAN. r²SCAN adds the shifts from a finer k-mesh and from spin–orbit coupling. The potentials at the atoms of an r²SCAN superlattice line up the two layers, whose middles are held while the interfaces relax, and the barriers are the mean of its two interfaces'."}, "check_against_measurements": {"summary": "The barrier for holes was compared with five measured junctions (Schafranek et al., 2011; Treske et al., 2015; Baniecki et al., 2017; Kim et al., 2019; Hoffmann et al., 2026), which are too few for a verdict. Two of the five are photoemission values that their authors think 0.3 and 0.4 eV too small, and two more junctions were left out since laboratories disagree. Its mean error was 0.58 eV in a value, more than the measured values' mean size of 0.34 eV, and 0.43 eV in a change between two junctions, which beats predicting no change (0.73 eV) only through one of the five. Two barriers calculated as 1.1 eV were measured as 0.16 and 0.30 eV, and one calculated as −0.54 eV as 0.15 eV. HSE06, which hadn't been chosen beforehand, did better on the same five, with 0.37 eV in a value and 0.16 eV in a change. The barrier for electrons did worse than predicting no change, with a mean error of 1.2 eV on six junctions, whose values were derived from valence offsets and gaps, or from tunnelling fits that their authors call underestimates (Kim et al., 2017 and 2019; Cho et al., 2021). Alloys and the gaps are unchecked.", "properties": {"barrier for holes": {"bar": "missed, with too few cases, an error in a change of 0.43 eV, against a bar of 0.35 and 0.73 for predicting no change, and an error in a value of 0.58 eV, against a bar of 0.17", "least_change_taken_as_resolved": "0.75 eV"}}, "failed": {"barrier for electrons": "an error in a change of 0.83 eV, against a bar of 0.13 and 0.27 for predicting no change"}}, "warnings": "An alloy is one small ordered cell, the interfaces are undoped, and the atoms don't vibrate. Whether a layer could be grown, or would relax its strain, separate or take another structure, is untested. Each bulk layer keeps a centre of inversion, so a ferroelectric is calculated unpolarised. The superlattice's free planes can polarise. In five junctions with a titanate, barring their moves in the plane changed the r²SCAN line-up by up to 0.05 eV. Relaxed in the DFT code's r²SCAN, eleven alloys' lattice constants lay from 0.1% below to 0.8% above the interpolated ones, so an alloy's strains can be out by that much. Two B cations in equal amounts are in rock-salt order, whose gap may be far from a random alloy's. The layers share an AO plane at one interface and a BO₂ plane at the other, and the barriers are the mean of the two. Those planes leave no charge even where the cations' valences differ, so any electron gas is left out.", "definitions": "The barrier for electrons is the second layer's conduction edge less the first's, and that for holes is the first's valence edge less the second's. Of the four methods, the last is the result, and the only one that the check against measurements speaks of. The substrate only sets the lattice in the plane. Strain is positive under tension, against a lattice that in an alloy is interpolated linearly between calculated ones.", "barriers_from_the_first_layer_into_the_second_eV": {"r²SCAN": {"electrons": 1.032, "holes": 0.696}, "HSE06": {"electrons": 1.143, "holes": 1.005}, "dielectric-dependent hybrid": {"electrons": 1.357, "holes": 1.383}, "that hybrid with spin–orbit coupling": {"electrons": 1.738, "holes": 1.37}}, "calculated_alignment": "straddling (type I)", "layers": [{"material": "PbHfO₃", "is_an_ordered_model_of_an_alloy": false, "strains_along_the_cell_vectors_in_the_plane_percent": [-0.83, -0.83], "principal_strains_in_the_plane_percent": [-0.83, -0.83], "strain_along_the_growth_percent": 0.68, "mean_bonds_A": {"Hf–O": 2.084}, "mean_B_O_B_angles_degrees": {"in the plane": 158.0, "across the plane": 160.7}, "electronic_permittivity_r2scan": 5.78, "share_of_exact_exchange": 0.173, "orbitals_of_the_edges_r2scan": {"valence": {"O 2p": 0.761, "Pb 6s": 0.231}, "conduction": {"O 2s": 0.153, "O 2p": 0.087, "Hf 5s": 0.009, "Hf 6s": 0.008, "Hf 5d": 0.049, "Pb 6p": 0.693}}, "gap_eV": {"r²SCAN": 3.218, "HSE06": 3.789, "dielectric-dependent hybrid": 3.937, "that hybrid with spin–orbit coupling": 3.558}, "structure_before_relaxing_A": {"symbols": ["O", "O", "O", "O", "O", "O", "O", "O", "O", "O", "O", "O", "Hf", "Hf", "Hf", "Hf", "Pb", "Pb", "Pb", "Pb"], "cell": [[5.766, 0.0, 0.0], [0.0, 5.766, 0.0], [0.0, 0.0, 8.262999]], "positions": [[1.29735, 1.58565, -0.206581], [4.18035, 1.29735, 0.206581], [1.58565, 4.46865, -0.206581], [4.46865, 4.18035, 0.206581], [0.288292, 0.0, 2.06575], [2.594708, 2.883, 2.06575], [1.29735, 1.58565, 4.338081], [4.18035, 1.29735, 3.924919], [1.58565, 4.46865, 4.338081], [4.46865, 4.18035, 3.924919], [-0.288292, 0.0, 6.197249], [3.171292, 2.883, 6.197249], [0.0, 0.0, 0.0], [2.883, 2.883, 0.0], [0.0, 0.0, 4.1315], [2.883, 2.883, 4.1315], [2.883, 0.0, 2.06575], [0.0, 2.883, 2.06575], [2.883, 0.0, 6.197249], [0.0, 2.883, 6.197249]]}, "structure_after_relaxing_A": {"symbols": ["O", "O", "O", "O", "O", "O", "O", "O", "O", "O", "O", "O", "Hf", "Hf", "Hf", "Hf", "Pb", "Pb", "Pb", "Pb"], "cell": [[5.766, 0.0, 0.0], [0.0, 5.766, 0.0], [0.0, 0.0, 8.277508]], "positions": [[1.227425, 1.654202, 8.022074], [4.110425, 1.228798, 0.255434], [1.655575, 4.537202, 8.022074], [4.538575, 4.111798, 0.255434], [0.349917, 0.040671, 2.069377], [2.533083, 2.923671, 2.069377], [1.227425, 1.654202, 4.394188], [4.110425, 1.228798, 3.88332], [1.655575, 4.537202, 4.394188], [4.538575, 4.111798, 3.88332], [5.416083, -0.040671, 6.208131], [3.232917, 2.842329, 6.208131], [0.0, 0.0, 0.0], [2.883, 2.883, 0.0], [0.0, 0.0, 4.138754], [2.883, 2.883, 4.138754], [2.89458, -0.077261, 2.069377], [-0.01158, 2.805739, 2.069377], [2.87142, 0.077261, 6.208131], [0.01158, 2.960261, 6.208131]]}}, {"material": "SrHf₀.₇₅Sn₀.₂₅O₃", "is_an_ordered_model_of_an_alloy": true, "strains_along_the_cell_vectors_in_the_plane_percent": [0.0, 0.0], "principal_strains_in_the_plane_percent": [0.0, 0.0], "strain_along_the_growth_percent": -0.08, "mean_bonds_A": {"Hf–O": 2.078, "Sn–O": 2.066}, "mean_B_O_B_angles_degrees": {"in the plane": 158.6, "across the plane": 158.1}, "electronic_permittivity_r2scan": 4.01, "share_of_exact_exchange": 0.249, "orbitals_of_the_edges_r2scan": {"valence": {"O 2p": 0.99}, "conduction": {"O 2s": 0.235, "O 2p": 0.12, "Hf 6s": 0.074, "Hf 5d": 0.123, "Sn 5s": 0.271, "Sr 4s": 0.01, "Sr 5s": 0.163}}, "gap_eV": {"r²SCAN": 4.946, "HSE06": 5.937, "dielectric-dependent hybrid": 6.676, "that hybrid with spin–orbit coupling": 6.666}, "structure_before_relaxing_A": {"symbols": ["O", "O", "O", "O", "O", "O", "O", "O", "O", "O", "O", "O", "Hf", "Hf", "Hf", "Sn", "Sr", "Sr", "Sr", "Sr"], "cell": [[5.766, 0.0, 0.0], [0.0, 5.766, 0.0], [0.0, 0.0, 8.154]], "positions": [[1.29735, 1.58565, -0.203859], [4.18035, 1.29735, 0.203859], [1.58565, 4.46865, -0.203859], [4.46865, 4.18035, 0.203859], [0.288287, 0.0, 2.0385], [2.594713, 2.883, 2.0385], [1.29735, 1.58565, 4.280859], [4.18035, 1.29735, 3.873141], [1.58565, 4.46865, 4.280859], [4.46865, 4.18035, 3.873141], [-0.288287, 0.0, 6.1155], [3.171287, 2.883, 6.1155], [0.0, 0.0, 0.0], [2.883, 2.883, 0.0], [0.0, 0.0, 4.077], [2.883, 2.883, 4.077], [2.883, 0.0, 2.0385], [0.0, 2.883, 2.0385], [2.883, 0.0, 6.1155], [0.0, 2.883, 6.1155]]}, "structure_after_relaxing_A": {"symbols": ["O", "O", "O", "O", "O", "O", "O", "O", "O", "O", "O", "O", "Hf", "Hf", "Hf", "Sn", "Sr", "Sr", "Sr", "Sr"], "cell": [[5.766, 0.0, 0.0], [-0.0, 5.766, 0.0], [0.002229, 0.005321, 8.147801]], "positions": [[1.241624, 1.650097, 7.864588], [4.122192, 1.239222, 0.281282], [1.646037, 4.532098, 7.866519], [4.526605, 4.121223, 0.283213], [0.385192, 0.081676, 2.038939], [2.494277, 2.960929, 2.044927], [1.286194, 1.609803, 4.367613], [4.158278, 1.286145, 3.786147], [1.609951, 4.485176, 4.361654], [4.482035, 4.161518, 3.780188], [5.383038, -0.076355, 6.108862], [3.273953, 2.810391, 6.102874], [-0.0, -0.0, 0.0], [2.883, 2.883, 0.0], [0.001115, 0.00266, 4.0739], [2.884115, 2.88566, 4.0739], [2.908001, -0.142176, 2.048768], [-0.032127, 2.745153, 2.045529], [2.860229, 0.147496, 6.099033], [0.034357, 3.026168, 6.102271]]}}], "superlattice": {"thicknesses_A": {"PbHfO₃": 22.8, "SrHf₀.₇₅Sn₀.₂₅O₃": 26.5}, "atoms_held": [1, 3, 6, 8, 11, 14, 17, 20, 23, 26, 29, 31, 34, 36, 39, 42, 45, 48, 51, 53, 56, 59, 63, 66, 70, 73, 76, 79, 82, 85, 89, 92, 95, 98, 102, 105, 108, 111, 115, 118], "structure_before_relaxing_A": {"symbols": ["O", "O", "O", "O", "O", "O", "O", "O", "O", "O", "O", "O", "O", "O", "O", "O", "O", "O", "O", "O", "O", "O", "O", "O", "O", "O", "O", "O", "O", "O", "O", "O", "O", "Hf", "Hf", "Hf", "Hf", "Hf", "Hf", "Hf", "Hf", "Hf", "Hf", "Hf", "Pb", "Pb", "Pb", "Pb", "Pb", "Pb", "Pb", "Pb", "Pb", "Pb", "Pb", "O", "O", "O", "O", "O", "O", "O", "O", "O", "O", "O", "O", "O", "O", "O", "O", "O", "O", "O", "O", "O", "O", "O", "O", "O", "O", "O", "O", "O", "O", "O", "O", "O", "O", "O", "O", "O", "O", "O", "Hf", "Hf", "Hf", "Hf", "Hf", "Hf", "Hf", "Hf", "Hf", "Hf", "Sn", "Sn", "Sn", "Sr", "Sr", "Sr", "Sr", "Sr", "Sr", "Sr", "Sr", "Sr", "Sr", "Sr", "Sr", "Sr"], "cell": [[5.766, 0.0, 0.0], [0.0, 5.766, 0.0], [0.007244, 0.017293, 49.2435]], "positions": [[1.234669, 1.671495, 48.988066], [1.227425, 1.654202, 8.022074], [1.227425, 1.654202, 16.299582], [4.110425, 1.228798, 8.532942], [4.110425, 1.228798, 16.81045], [1.662819, 4.554495, 48.988066], [1.655575, 4.537202, 8.022074], [1.655575, 4.537202, 16.299582], [4.538575, 4.111798, 8.532942], [4.538575, 4.111798, 16.81045], [0.349917, 0.040671, 2.069377], [0.349917, 0.040671, 10.346885], [0.349917, 0.040671, 18.624393], [2.533083, 2.923671, 2.069377], [2.533083, 2.923671, 10.346885], [2.533083, 2.923671, 18.624393], [1.227425, 1.654202, 4.394188], [1.227425, 1.654202, 12.671696], [1.227425, 1.654202, 20.949204], [4.110425, 1.228798, 3.88332], [4.110425, 1.228798, 12.160828], [4.110425, 1.228798, 20.438336], [1.655575, 4.537202, 4.394188], [1.655575, 4.537202, 12.671696], [1.655575, 4.537202, 20.949204], [4.538575, 4.111798, 3.88332], [4.538575, 4.111798, 12.160828], [4.538575, 4.111798, 20.438336], [5.416083, 5.725329, 6.208131], [5.416083, 5.725329, 14.485639], [3.232917, 2.842329, 6.208131], [3.232917, 2.842329, 14.485639], [3.232917, 2.842329, 22.763147], [-0.0, -0.0, -0.0], [5.766, 5.766, 8.277508], [5.766, 5.766, 16.555016], [2.883, 2.883, 8.277508], [2.883, 2.883, 16.555016], [5.766, 5.766, 4.138754], [5.766, 5.766, 12.416262], [5.766, 5.766, 20.69377], [2.883, 2.883, 4.138754], [2.883, 2.883, 12.416262], [2.883, 2.883, 20.69377], [2.89458, 5.688739, 2.069377], [2.89458, 5.688739, 10.346885], [2.89458, 5.688739, 18.624393], [5.75442, 2.805739, 2.069377], [5.75442, 2.805739, 10.346885], [5.75442, 2.805739, 18.624393], [2.87142, 0.077261, 6.208131], [2.87142, 0.077261, 14.485639], [0.01158, 2.960261, 6.208131], [0.01158, 2.960261, 14.485639], [0.01158, 2.960261, 22.763147], [1.239952, 1.646106, 24.516884], [1.242181, 1.651428, 32.664685], [1.24441, 1.656748, 40.812486], [4.122749, 1.240553, 25.081379], [4.124978, 1.245874, 33.22918], [4.127207, 1.251195, 41.376981], [4.122192, 1.239222, 0.281282], [1.644365, 4.528108, 24.518815], [1.646594, 4.533428, 32.666616], [1.648823, 4.53875, 40.814417], [4.527162, 4.122553, 25.08331], [4.529391, 4.127874, 33.231111], [4.53162, 4.133195, 41.378912], [4.526605, 4.121223, 0.283213], [0.385749, 0.083006, 26.839036], [0.387978, 0.088327, 34.986837], [0.390207, 0.093648, 43.134638], [2.494834, 2.96226, 26.845024], [2.497063, 2.967581, 34.992825], [2.499292, 2.972902, 43.140626], [1.286751, 1.611133, 29.16771], [1.28898, 1.616454, 37.315511], [1.291209, 1.621776, 45.463312], [4.158835, 1.287476, 28.586244], [4.161064, 1.292797, 36.734045], [4.163293, 1.298118, 44.881846], [1.610508, 4.486506, 29.161751], [1.612737, 4.491828, 37.309552], [1.614966, 4.497148, 45.457353], [4.482592, 4.162849, 28.580285], [4.484821, 4.16817, 36.728086], [4.48705, 4.173491, 44.875887], [5.381366, 5.685654, 22.761158], [5.383595, 5.690976, 30.908959], [5.385824, 5.696296, 39.05676], [5.388053, 5.701617, 47.204561], [3.27451, 2.811722, 30.902971], [3.276739, 2.817043, 39.050772], [3.278968, 2.822364, 47.198573], [5.766557, 5.76733, 24.800097], [5.768786, 5.772652, 32.947898], [5.771015, 5.777972, 41.095699], [2.883557, 2.884331, 24.800097], [2.885786, 2.889652, 32.947898], [2.888015, 2.894973, 41.095699], [2.883, 2.883, 0.0], [5.767672, 5.76999, 28.873997], [5.769901, 5.775312, 37.021798], [5.77213, 5.780632, 45.169599], [2.884672, 2.88699, 28.873997], [2.886901, 2.892312, 37.021798], [2.88913, 2.897632, 45.169599], [2.908558, 5.625155, 26.848865], [2.910787, 5.630476, 34.996666], [2.913016, 5.635797, 43.144467], [5.73443, 2.746484, 26.845626], [5.736659, 2.751804, 34.993427], [5.738888, 2.757126, 43.141228], [2.858557, 0.143505, 22.751329], [2.860786, 0.148826, 30.89913], [2.863015, 0.154147, 39.046931], [2.865244, 0.159468, 47.194732], [0.034914, 3.027499, 30.902368], [0.037143, 3.03282, 39.050169], [0.039372, 3.038141, 47.19797]]}, "structure_after_relaxing_A": {"symbols": ["O", "O", "O", "O", "O", "O", "O", "O", "O", "O", "O", "O", "O", "O", "O", "O", "O", "O", "O", "O", "O", "O", "O", "O", "O", "O", "O", "O", "O", "O", "O", "O", "O", "Hf", "Hf", "Hf", "Hf", "Hf", "Hf", "Hf", "Hf", "Hf", "Hf", "Hf", "Pb", "Pb", "Pb", "Pb", "Pb", "Pb", "Pb", "Pb", "Pb", "Pb", "Pb", "O", "O", "O", "O", "O", "O", "O", "O", "O", "O", "O", "O", "O", "O", "O", "O", "O", "O", "O", "O", "O", "O", "O", "O", "O", "O", "O", "O", "O", "O", "O", "O", "O", "O", "O", "O", "O", "O", "O", "Hf", "Hf", "Hf", "Hf", "Hf", "Hf", "Hf", "Hf", "Hf", "Hf", "Sn", "Sn", "Sn", "Sr", "Sr", "Sr", "Sr", "Sr", "Sr", "Sr", "Sr", "Sr", "Sr", "Sr", "Sr", "Sr"], "cell": [[5.766, 0.0, 0.0], [0.0, 5.766, 0.0], [0.007244, 0.017293, 49.2435]], "positions": [[1.289831, 1.609734, 48.921353], [1.227425, 1.654202, 8.022074], [1.23105, 1.649661, 16.286184], [4.110425, 1.228798, 8.532942], [4.111353, 1.228351, 16.802616], [1.611617, 4.494417, 48.919899], [1.655575, 4.537202, 8.022074], [1.647197, 4.527496, 16.306348], [4.538575, 4.111798, 8.532942], [4.544434, 4.105356, 16.812029], [0.276335, -0.124285, 2.07048], [0.349917, 0.040671, 10.346885], [0.335578, 0.084536, 18.623708], [2.608273, 2.764505, 2.062829], [2.533083, 2.923671, 10.346885], [2.532307, 2.816197, 18.622978], [1.277552, 1.599286, 4.405472], [1.227425, 1.654202, 12.671696], [1.265904, 1.617148, 21.000957], [4.108362, 1.218121, 3.916042], [4.110425, 1.228798, 12.160828], [4.100475, 1.215625, 20.463951], [1.605193, 4.482032, 4.407735], [1.655575, 4.537202, 12.671696], [1.65562, 4.532345, 20.964228], [4.539835, 4.100754, 3.918255], [4.538575, 4.111798, 12.160828], [4.538435, 4.110185, 20.430136], [5.406412, 5.686627, 6.212071], [5.416083, 5.725329, 14.485639], [3.241557, 2.803297, 6.210721], [3.232917, 2.842329, 14.485639], [3.239937, 2.804613, 22.750415], [0.010312, 0.035121, -0.015197], [5.766, 5.766, 8.277508], [5.769679, 5.76514, 16.554859], [2.883, 2.883, 8.277508], [2.882576, 2.89597, 16.553954], [5.771479, 5.800246, 4.149106], [5.766, 5.766, 12.416262], [5.769941, 5.75279, 20.69936], [2.876624, 2.917573, 4.146689], [2.883, 2.883, 12.416262], [2.885016, 2.909805, 20.692564], [2.926258, 5.964945, 2.062412], [2.89458, 5.688739, 10.346885], [2.911041, 5.810916, 18.639711], [5.722168, 3.080415, 2.065032], [5.75442, 2.805739, 10.346885], [5.754739, 2.798184, 18.608198], [2.875472, 0.142033, 6.206472], [2.87142, 0.077261, 14.485639], [0.006686, 3.02494, 6.206259], [0.01158, 2.960261, 14.485639], [0.032882, 2.89295, 22.751238], [1.249001, 1.647352, 24.534778], [1.242181, 1.651428, 32.664685], [1.244958, 1.656998, 40.810327], [4.134777, 1.256108, 25.087341], [4.124978, 1.245874, 33.22918], [4.127664, 1.252757, 41.375089], [4.091475, 1.196521, 0.19023], [1.677449, 4.561987, 24.558927], [1.646594, 4.533428, 32.666616], [1.648378, 4.539091, 40.812492], [4.510359, 4.148836, 25.124985], [4.529391, 4.127874, 33.231111], [4.531205, 4.134664, 41.377077], [4.561173, 4.076285, 0.19462], [0.383613, 0.09733, 26.838172], [0.387978, 0.088327, 34.986837], [0.390226, 0.095879, 43.130946], [2.491665, 2.951086, 26.853429], [2.497063, 2.967581, 34.992825], [2.498757, 2.974792, 43.135632], [1.287034, 1.609925, 29.174218], [1.28898, 1.616454, 37.315511], [1.28865, 1.626317, 45.454122], [4.160005, 1.287514, 28.593956], [4.161064, 1.292797, 36.734045], [4.160304, 1.297738, 44.878772], [1.611708, 4.487096, 29.160788], [1.612737, 4.491828, 37.309552], [1.616124, 4.501585, 45.447067], [4.484193, 4.161268, 28.581325], [4.484821, 4.16817, 36.728086], [4.489006, 4.174268, 44.872217], [5.392625, 5.770017, 22.745509], [5.383572, 5.6889, 30.909922], [5.385824, 5.696296, 39.05676], [5.394313, 5.700512, 47.200794], [3.275362, 2.813684, 30.905182], [3.276739, 2.817043, 39.050772], [3.276884, 2.823902, 47.186171], [5.764959, 5.746297, 24.799108], [5.768786, 5.772652, 32.947898], [5.770852, 5.778896, 41.093278], [2.891224, 2.892041, 24.814548], [2.885786, 2.889652, 32.947898], [2.888234, 2.895835, 41.092684], [2.875752, 2.919295, -0.023626], [5.767694, 5.768381, 28.874863], [5.769901, 5.775312, 37.021798], [5.773447, 5.783922, 45.163398], [2.885012, 2.886666, 28.878407], [2.886901, 2.892312, 37.021798], [2.887748, 2.90072, 45.160897], [2.90668, 5.631205, 26.852046], [2.910787, 5.630476, 34.996666], [2.912454, 5.637038, 43.140502], [5.734623, 2.733549, 26.853392], [5.736659, 2.751804, 34.993427], [5.739204, 2.758697, 43.137672], [2.859326, 0.150621, 22.752722], [2.860931, 0.14887, 30.899602], [2.863015, 0.154147, 39.046931], [2.868715, 0.172368, 47.184357], [0.034558, 3.027259, 30.903555], [0.037143, 3.03282, 39.050169], [0.037089, 3.051063, 47.190035]]}}, "run_times": ["r²SCAN relaxation of a strained layer in the DFT code, 4 runs (20 atoms): 52 to 149 s each on 16 vCPUs (Intel Xeon).", "r²SCAN bands and permittivity of a strained layer in the DFT code, 2 runs (20 atoms): 104 to 164 s each on 16 vCPUs (AMD EPYC, Intel Xeon).", "r²SCAN, HSE06, dielectric-dependent hybrid and spin–orbit levels of a strained layer in the DFT code, 2 runs (20 atoms): 169 to 358 s each on 16 vCPUs (AMD EPYC, Intel Xeon).", "r²SCAN relaxation of the superlattice (120 atoms): 839 s on 16 vCPUs (Intel Xeon)."]}